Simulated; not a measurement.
{"formula": "Y3SbSe6", "space_group": "Cmc2_1", "property": "orbital make-up of the electronic states", "method": {"name": "r²SCAN+rVV10, with Löwdin's projections of the states", "program": "our DFT code", "known_error": "In our tests on 61 crystals, our DFT code and VASP agreed within 0.05 eV on a centre and 1 point on a share nine times in ten, but another choice of orbitals often changes a share by 10 to 60% of itself, and typically moves a centre by 0.1 eV, or by 0.3 for an early metal's d and 0.7 for a metal's p."}, "notes": ["Our DFT code projects the states on free atoms' orbitals, made orthogonal by Löwdin's method, and our own script averages over energy, so counts and shares are approximate.", "A shell's centre is the mean energy of the middle 80% of its filled states, over all its element's atoms, and its marks are the means around their 10% and 90% points. Its count includes its share of the bonds, so a formally empty shell has one too.", "Energies are from the valence-band top, and states are counted down to −17 eV. A shell may have gaps between its marks, so its centre is a mean and needn't be a level. Weight in a distant band can pull a mark far out, and the centre too.", "The shares of the highest filled and the lowest empty state are means over any states that are degenerate with them. Those within 0.3 eV can differ, since a flatter band nearby can outweigh that state.", "The rest of the states lies in shells that aren't named, such as most elements' outer s, or in no orbital, as between the atoms. Most metals' empty p shells aren't projected on, so their neighbours' counts and shares take in part of that weight.", "The d shell of Y is wide enough to take in part of the neighbours' states, so its weight in the filled states can be too high.", "These states are calculated without spin–orbit coupling, which would split Sb 5p and Se 4p.", "The remaining notes are on the crystal's structure and ground state.", "Without spin–orbit coupling, a narrow gap in r²SCAN+rVV10 of a compound of Sb, Te, Hg or Tl can be too wide as well as too narrow."], "values": {"filled_shells": {"Y 4d": {"electrons_per_atom": 1.8, "centre_eV": null, "lower_mark_eV": null, "upper_mark_eV": -1.1}, "Sb 5s": {"electrons_per_atom": 1.9, "centre_eV": -8.49, "lower_mark_eV": -13.5, "upper_mark_eV": -0.9}, "Sb 5p": {"electrons_per_atom": 2.4, "centre_eV": null, "lower_mark_eV": null, "upper_mark_eV": -1.8}, "Se 4p": {"electrons_per_atom": 4.7, "centre_eV": -2.47, "lower_mark_eV": -4.3, "upper_mark_eV": -0.9}}, "shares_within_0.3_eV_of_the_valence_band_top_percent": {"Se 4p": 68, "Sb 5s": 16, "Y 4d": 10, "Sb 5p": 3, "the rest": 3}, "shares_within_0.3_eV_of_the_conduction_band_bottom_percent": {"Sb 5p": 36, "Y 4d": 32, "Se 4p": 23, "Sb 5s": 1, "the rest": 9}, "shares_of_the_highest_filled_state_percent": {"Se 4p": 70, "Sb 5s": 17, "Y 4d": 7, "Sb 5p": 3, "the rest": 2}, "shares_of_the_lowest_empty_state_percent": {"Sb 5p": 34, "Y 4d": 34, "Se 4p": 24, "the rest": 8}}, "structure": {"cell": {"a": 11.007, "b": 13.876, "c": 7.023}, "sites": [["Y", "4a", 0, 0.0931, 0], ["Y", "8b", 0.1834, 0.3999, 0.1039], ["Sb", "4a", 0, 0.3205, 0.6194], ["Se", "4a", 0, 0.2662, 0.2422], ["Se", "4a", 0, 0.4914, 0.8708], ["Se", "8b", 0.1664, 0.0343, 0.2967], ["Se", "8b", 0.1693, 0.2323, 0.8218]], "relaxed_in": "r²SCAN+rVV10", "starting_structure": "a calculated one from the Alexandria database"}, "ground_state": {"method": "r²SCAN+rVV10", "program": "our DFT code", "energy_above_hull_meV_per_atom": 71, "magnetic_order": "none"}, "notes_on_the_results": {"notes": ["Part of Y 4d lies far down, among the s bands, which pull its lower mark down to −11.5 eV, and can pull its centre too, which comes out at −3.37 eV, so neither is given as a value.", "Part of Sb 5p lies far down, among the s bands, which pull its lower mark down to −10.8 eV, and can pull its centre too, which comes out at −4.28 eV, so neither is given as a value."]}, "run_times": {"this_property": ["Our DFT code, r²SCAN+rVV10 single point with density of states (20 atoms, 36 k-points, 392-point k-mesh for the density of states): 2.0 min on 16 vCPUs (Intel Xeon)."]}}